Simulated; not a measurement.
{"material": "amorphous Nb₅₈Si₁₉Ti₁₆Ge₇ oxide", "family": "optical oxide films and glasses", "design": {"base": "Nb", "second": "Ge", "second_percent": 7, "third": "Ti", "third_percent": 16, "fourth": "Si", "fourth_percent": 19}, "nominal_atomic_percent": {"Ge": 2.13, "Nb": 17.63, "O": 69.6, "Si": 5.78, "Ti": 4.86}, "method": "One cell of this glass, which learned potentials quenched from the melt and DFT then relaxed. One cell's values scatter about the glass's. Springs kept the hot anions from pairing. So fast a quench leaves more disorder than a real glass has, and the composition may really crystallise or unmix. VASP then calculated the cells in r²SCAN+rVV10 at one k-point, without spin. A cell counts as relaxed if no force is over 0.15 eV/Å. A learned potential proposes how the ions follow a strain or a field, and directions in which it slides are pinned. That can leave one cell's modulus a fifth too high. The moduli are Voigt's averages, an upper bound. Neighbours are counted within 1.32 times the cation's usual distance to its three nearest anions, and their means are over the cations. The mean bond length averages each kind of bond's median. The formation energy is from the elements' crystals and molecules, whose runs had their own cutoff and k-meshes, with no correction. The electrons' responses are plain r²SCAN's. The spectrum is of independent electrons on a finer mesh, with the empty bands raised by HSE06's shift. Tauc's line is fitted where α is 30,000 to 200,000 per cm, and no gap is given where it ends well below the cells' lowest transitions. The index is at 633 nm, from ε∞ in a finite field, with that spectrum's dispersion.", "check_against_measurements": {"summary": "Against measurements on dense films and bulk glasses of oxides and oxynitrides, this method's mean error, and its root-mean-square error in a change, were: density 1% low and 5% (45 cases); Young's modulus 18% low and 21% (29 cases); index 1% high and 3% (34 cases); dielectric constant κ 3% low and 37% (76 cases); Tauc gap 13% low and 23% (31 cases, and 1 with no value). Over amorphous materials of all sorts, they were 1% high and 2% for 50 bond lengths, and 1% high and 13% for 53 coordination numbers. No formation energy or thermal conductivity was compared.", "properties": {"density": {"bar": "met", "least_change_taken_as_resolved": "12%"}, "Young's modulus": {"bar": "missed, with an error in a change of 21% (23% among films), against a bar of 11% and 64% for predicting no change", "least_change_taken_as_resolved": "26%"}, "refractive index": {"bar": "missed, with an error in a change of 4.1% among films, against a bar of 3.5% and 19% for predicting no change", "least_change_taken_as_resolved": "7%"}, "dielectric constant κ": {"bar": "missed, with an error in a change of 37% (45% among films), against a bar of 15% and 90% for predicting no change", "least_change_taken_as_resolved": "57%"}, "Tauc gap": {"bar": "missed, with an error in a change of 23%, against a bar of 9% and 39% for predicting no change", "least_change_taken_as_resolved": "26%"}, "mean bond length": {"bar": "missed, with an error in a change of 2.7% among films, against a bar of 2% and 22% for predicting no change", "least_change_taken_as_resolved": "4%"}, "mean coordination number": {"bar": "missed, with an error in a change of 13% (15% among films), against a bar of 10% and 69% for predicting no change", "least_change_taken_as_resolved": "17%"}}}, "atoms_in_the_cell": {"Ge": 2, "Nb": 18, "O": 71, "Si": 6, "Ti": 5}, "density_g_per_cm3": 3.73, "youngs_modulus_gpa": 58.634, "mean_coordination": 4.968, "mean_bond_length_angstrom": 1.873, "formation_energy_ev_per_atom": -2.851, "static_dielectric_constant": 15.549, "refractive_index": 1.998, "tauc_gap_ev": 4.49, "bulk_modulus_gpa": 51.732, "shear_modulus_gpa": 22.361, "electronic_dielectric_constant": 3.809, "hse06_gap_between_levels_at_gamma_ev": 4.5, "failures": [], "structure_from_the_learned_potential": {"cubic_cell_side_angstrom": 11.438, "positions_angstrom": {"Ge": [[5.209, 10.377, 9.476], [2.495, 8.949, 9.52]], "Nb": [[10.878, 7.917, 9.126], [6.013, 6.685, 10.748], [3.447, 6.746, 2.067], [11.379, 6.076, 6.352], [3.396, 9.461, 6.232], [9.528, 0.209, 6.104], [3.038, 4.787, 5.143], [7.843, 9.047, 7.908], [9.523, 6.338, 0.35], [0.83, 3.215, 7.415], [2.19, 9.526, 1.23], [5.677, 10.974, 1.487], [8.129, 9.772, 11.151], [5.887, 0.59, 4.99], [0.04, 7.349, 3.052], [3.355, 3.358, 1.837], [5.646, 6.519, 6.98], [3.71, 1.694, 7.685]], "O": [[0.922, 4.237, 10.826], [2.151, 7.468, 0.553], [3.475, 1.435, 2.371], [10.262, 3.65, 3.197], [9.022, 7.704, 8.642], [8.335, 3.607, 8.293], [0.556, 8.949, 2.333], [9.923, 6.799, 2.112], [1.553, 7.473, 9.491], [0.802, 5.018, 7.849], [2.608, 3.311, 6.406], [6.065, 9.861, 8.067], [1.481, 11.201, 1.68], [10.901, 7.168, 4.813], [2.884, 5.079, 1.004], [10.793, 2.903, 8.576], [5.202, 3.593, 1.994], [11.032, 6.49, 10.632], [3.111, 5.463, 9.815], [9.129, 1.117, 7.699], [0.037, 1.314, 10.828], [8.324, 10.247, 9.346], [9.605, 1.169, 4.509], [3.976, 10.343, 1.03], [4.243, 0.32, 8.872], [9.381, 11.116, 0.185], [1.226, 1.127, 3.867], [8.861, 9.841, 6.643], [2.431, 0.589, 6.672], [6.346, 1.327, 1.381], [1.442, 6.278, 2.814], [0.074, 7.641, 7.354], [5.463, 6.553, 8.802], [2.082, 9.924, 5.019], [2.509, 9.588, 7.901], [4.978, 6.992, 0.841], [9.63, 5.589, 6.918], [5.657, 4.721, 10.701], [1.988, 2.4, 8.83], [7.814, 3.438, 2.178], [11.107, 10.659, 5.849], [4.193, 7.781, 6.284], [9.747, 4.494, 0.751], [4.594, 3.169, 8.508], [8.976, 1.887, 10.228], [7.713, 6.11, 11.372], [3.342, 2.79, 11.202], [9.781, 1.911, 1.312], [11.392, 1.736, 6.22], [6.92, 7.82, 6.653], [4.762, 10.575, 5.778], [8.82, 3.473, 5.703], [1.841, 9.877, 10.845], [1.442, 2.417, 1.412], [4.584, 5.149, 6.052], [6.25, 2.125, 3.894], [7.5, 0.203, 5.611], [4.983, 1.677, 6.32], [1.856, 6.083, 5.613], [5.609, 11.009, 3.352], [6.171, 10.891, 10.831], [6.829, 8.316, 10.337], [9.273, 8.31, 11.383], [3.969, 5.923, 3.605], [11.108, 9.595, 9.362], [7.016, 5.196, 6.75], [3.221, 8.515, 2.606], [4.211, 8.963, 9.918], [0.071, 4.129, 5.64], [7.1, 9.759, 1.41], [2.683, 3.717, 3.549]], "Si": [[9.402, 3.364, 1.864], [1.858, 1.146, 2.386], [8.427, 4.481, 6.917], [6.455, 2.613, 2.368], [9.943, 1.166, 11.333], [9.28, 2.367, 8.729]], "Ti": [[10.308, 2.891, 4.846], [4.202, 4.005, 10.046], [1.391, 2.558, 10.813], [1.165, 0.174, 5.435], [1.737, 5.978, 10.816]]}}, "structure_relaxed_by_dft": {"cubic_cell_side_angstrom": 11.438, "positions_angstrom": {"Ge": [[5.209, 10.353, 9.469], [2.475, 8.961, 9.525]], "Nb": [[10.79, 7.983, 9.261], [5.992, 6.682, 10.729], [3.447, 6.749, 2.062], [11.383, 6.102, 6.433], [3.42, 9.494, 6.241], [9.552, 0.238, 6.115], [3.008, 4.761, 5.162], [7.826, 9.041, 7.8], [9.517, 6.298, 0.358], [0.807, 3.196, 7.427], [2.207, 9.535, 1.248], [5.732, 10.94, 1.48], [8.152, 9.746, 11.072], [5.905, 0.625, 4.981], [0.009, 7.36, 3.066], [3.323, 3.384, 1.856], [5.64, 6.517, 6.944], [3.72, 1.702, 7.688]], "O": [[0.95, 4.219, 10.79], [2.164, 7.482, 0.556], [3.472, 1.452, 2.394], [10.243, 3.671, 3.203], [8.993, 7.734, 8.55], [8.314, 3.585, 8.306], [0.57, 8.941, 2.341], [9.872, 6.845, 2.095], [1.5, 7.501, 9.518], [0.828, 5.001, 7.881], [2.609, 3.3, 6.442], [6.017, 9.796, 8.04], [1.493, 11.21, 1.698], [10.943, 7.144, 4.846], [2.845, 5.079, 0.995], [10.787, 2.92, 8.609], [5.181, 3.59, 1.975], [11.059, 6.446, 10.676], [3.141, 5.527, 9.829], [9.152, 1.098, 7.743], [0.056, 1.294, 10.841], [8.277, 10.243, 9.278], [9.637, 1.167, 4.501], [4.006, 10.322, 1.069], [4.272, 0.328, 8.865], [9.399, 11.085, 0.145], [1.212, 1.147, 3.882], [8.853, 9.869, 6.56], [2.425, 0.592, 6.698], [6.35, 1.311, 1.354], [1.412, 6.301, 2.806], [11.438, 7.618, 7.466], [5.486, 6.562, 8.773], [2.104, 9.952, 5.02], [2.515, 9.61, 7.909], [4.971, 6.985, 0.831], [9.636, 5.555, 6.96], [5.662, 4.717, 10.704], [1.985, 2.372, 8.836], [7.811, 3.431, 2.133], [11.12, 10.649, 5.859], [4.191, 7.802, 6.292], [9.769, 4.465, 0.739], [4.559, 3.199, 8.517], [8.985, 1.893, 10.269], [7.708, 6.13, 11.386], [3.347, 2.785, 11.213], [9.802, 1.879, 1.341], [11.372, 1.721, 6.243], [6.914, 7.819, 6.564], [4.786, 10.593, 5.747], [8.819, 3.451, 5.716], [1.852, 9.904, 10.863], [1.443, 2.436, 1.424], [4.577, 5.158, 6.027], [6.263, 2.14, 3.865], [7.511, 0.296, 5.66], [4.959, 1.699, 6.293], [1.846, 6.065, 5.652], [5.693, 11.01, 3.342], [6.193, 10.877, 10.81], [6.822, 8.303, 10.352], [9.366, 8.268, 11.145], [3.942, 5.87, 3.575], [11.112, 9.658, 9.376], [7.018, 5.199, 6.749], [3.219, 8.503, 2.634], [4.195, 8.946, 9.933], [0.075, 4.107, 5.674], [7.165, 9.733, 1.364], [2.637, 3.693, 3.581]], "Si": [[9.408, 3.342, 1.862], [1.855, 1.161, 2.399], [8.421, 4.462, 6.931], [6.444, 2.612, 2.328], [9.963, 1.146, 11.35], [9.275, 2.361, 8.761]], "Ti": [[10.313, 2.905, 4.85], [4.18, 4.028, 10.065], [1.41, 2.542, 10.783], [1.169, 0.167, 5.445], [1.722, 5.995, 10.813]]}}, "run_times": ["melt and quench on the learned potential PET-MAD-S 1.6 (with VASP's single points, to correct its pressure), 6 runs (102 atoms): 9,951 to 10,671 s each on 4 vCPUs (AMD EPYC).", "r²SCAN+rVV10 relaxation in VASP, 6 runs (102 atoms): 835 to 2,913 s each on 16 vCPUs (AMD EPYC).", "r²SCAN response to a field in VASP, 4 runs (102 atoms): 3,855 to 4,767 s each on 16 vCPUs (AMD EPYC, Intel Xeon).", "r²SCAN+rVV10 force constants in VASP, 4 runs (102 atoms): 1,098 to 3,344 s each on 16 vCPUs (AMD EPYC, Intel Xeon).", "r²SCAN+rVV10 elastic constants in VASP, 5 runs (102 atoms): 2,177 to 3,557 s each on 16 vCPUs (AMD EPYC).", "HSE06 levels in VASP, 4 runs (102 atoms): 298 to 658 s each on 16 vCPUs (AMD EPYC, Intel Xeon).", "r²SCAN optical spectrum in VASP, 4 runs (102 atoms): 1,323 to 2,248 s each on 16 vCPUs (AMD EPYC).", "r²SCAN response to a field in VASP (again, by damped steps, as the Born charges had missed their sum rule), 2 runs (102 atoms): 5,689 to 7,354 s each on 16 vCPUs (AMD EPYC).", "r²SCAN+rVV10 elastic constants in VASP, with no result: 4,360 s on 16 vCPUs (AMD EPYC)."]}